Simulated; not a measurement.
{"formula": "CsRbNaAs", "space_group": "P6_3mc", "property": "spin–orbit splittings at the band edges", "method": {"name": "r²SCAN with spin–orbit coupling", "program": "dft", "known_error": "In our tests on 11 semiconductors with no atom heavier than tellurium, r²SCAN's split-off energies were typically 5% under the measured ones (in Carrier and Wei, arXiv:cond-mat/0403409), while its gaps are usually too narrow, and its spin splittings have had only one test against measurement (Sakano et al., arXiv:1205.3005)."}, "notes": ["The bands, and so the gap, were made self-consistent with spin–orbit coupling, with no atom moved."], "caution": "The crystal's structure or ground state is in some doubt; see the notes after the results.", "values": {"r²SCAN_gap_without_the_coupling_eV": 0.66, "r²SCAN_gap_with_the_coupling_eV": 0.59, "valence_top_at": "Γ", "conduction_bottom_at": "Γ", "valence_spin_splitting_meV": 0, "valence_spin_splitting_coefficient_α_eV_Å": "under 0.05", "conduction_spin_splitting_meV": 0, "conduction_spin_splitting_coefficient_α_eV_Å": "under 0.05"}, "structure": {"cell": {"a": 5.41, "c": 11.71}, "sites": [["Cs", "2b", "1/3", "2/3", 0], ["Rb", "2b", "1/3", "2/3", 0.3227], ["Na", "2a", 0, 0, 0.1684], ["As", "2b", "1/3", "2/3", 0.6674]], "relaxed_in": "r²SCAN+rVV10", "starting_structure": "a calculated one from the Open Quantum Materials Database"}, "ground_state": {"method": "r²SCAN+rVV10", "program": "dft", "energy_above_hull_meV_per_atom": 7, "magnetic_order": "none"}, "notes_on_the_results": {"notes": ["Without the coupling, neither edge is a threefold level that lies clear of the other bands, so no split-off energy is given.", "Spins at the valence edge: the band's two branches lie within 1 meV of each other. Near Γ they have no splitting that is linear in k, or one with a coefficient under 0.05 eV Å.", "Spins at the conduction edge: the band's two branches lie within 1 meV of each other. Near Γ they have no splitting that is linear in k, or one with a coefficient under 0.05 eV Å. The fit gives about 0.047, which is too small to be resolved here.", "The remaining notes are on the crystal's structure and ground state.", "Another structure of this formula, one from OQMD in space group P-3m1, lies 7 meV per atom below the crystal.", "At its size, the gap in r²SCAN+rVV10 is typically 20 to 40% too narrow, by our tests, and can be under half the real one."]}, "run_times": {"this_property": ["r²SCAN single point, 2 runs (8 atoms): 11 s (50 k-points) and 13 s (196 k-points) on 4 vCPUs (Intel Xeon).", "r²SCAN single point with band energies, 2 runs (8 atoms, 108 k-points): 20 s (bands at 18 k-points) and 28 s (bands at 60 k-points) on 4 vCPUs (Intel Xeon).", "r²SCAN+SOC single point with band energies (8 atoms, 75 k-points, with a search for the band edges over many further k-points): 36 s on 16 vCPUs (Intel Xeon).", "Together these used 14 vCPU-minutes."]}}